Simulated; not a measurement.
{"formula": "BaMgZnO3", "space_group": "Cmcm", "property": "elastic stiffness", "method": {"name": "r²SCAN, from the stresses under small strains with the atoms relaxed, at 0 K", "program": "dft", "known_error": "In our tests of r²SCAN on semiconductors and insulators without moments, the bulk modulus was typically 6% from the measured one (167 crystals), and the shear modulus 4%, mostly too high (57)."}, "notes": ["The remaining notes are on the crystal's structure and ground state.", "The gap in r²SCAN is typically 20 to 30% too narrow, by our tests."], "caution": "Some of these results are doubtful; see the notes after them.", "structure": {"cell": {"a": 5.556, "b": 10.366, "c": 5.567}, "sites": [["Ba", "4c", 0, 0.2387, 0.25], ["Mg", "4c", 0, 0.555, 0.25], ["Zn", "4c", 0, 0.9366, 0.25], ["O", "4c", 0, 0.7462, 0.25], ["O", "8e", 0.2512, 0, 0]], "relaxed_in": "r²SCAN", "starting_structure": "a calculated one from the Alexandria database"}, "values": {"bulk_modulus_GPa": null, "shear_modulus_GPa": null, "young_modulus_GPa": null, "poisson_ratio": null, "elastically_stable": null, "elastic_constants_GPa": null, "density_g_per_cm3": 5.7}, "ground_state": {"method": "r²SCAN", "program": "dft", "energy_above_hull_meV_per_atom": 80, "magnetic_order": "none"}, "notes_on_the_results": {"notes": ["A strain of about 1% moves atoms by up to 0.25 Å, and that cell ends about 2 meV per atom below the relaxed crystal. So the crystal is unstable, or only a small barrier keeps it from a lower structure, and there are no reliable elastic constants. Atoms of the site O1, counting that element's sites in the structure's order, move furthest, one of them roughly along a, under the strain ε₃ = −1%, ε₆ = +1.5% (x along a and y in the plane of a and b).", "A linear fit to the stresses all the same gives, in GPa, C₁₁ = 292, C₁₂ = 47.6, C₁₃ = 51.3, C₂₂ = 196, C₂₃ = 46.8, C₃₃ = 273, C₄₄ = 40.6, C₅₅ = −94.2, C₆₆ = 35.7 (atoms relaxed under strains of about 1%, x along a and y in the plane of a and b). By those the crystal would be mechanically unstable, but such a fit can't show that it is. These numbers may be far off, and don't count as results.", "That fit includes the lower structure's stress, so its numbers aren't this crystal's."]}, "run_times": {"this_property": ["r²SCAN relaxation in a fixed cell for the elastic constants, 6 runs (12 atoms, 144 k-points): from 13 s (6 steps) to 25 s (5 steps) on 16 vCPUs, summing to 1.9 min."]}}